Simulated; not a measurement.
{"formula": "Bi2Mo3O12", "space_group": "P2_1/c", "property": "point defect", "of": {"defect": "interstitial Mo"}, "method": {"name": "r²SCAN supercell at one k-point, searched from several starting structures in PBEsol, relaxed in VASP, given its energies by single points in our DFT code, corrected for its size, and set against HSE06's band edges", "program": "VASP 6.6.1 for the supercells' structures, with our DFT code for their energies, our DFT code for the band edges and the permittivity, our DFT code for the search for higher spins, and pydefect 0.10.1 for the correction", "known_error": "This sort of defect wasn't checked systematically, but donors' levels deeper than 0.1 eV were 0.4 eV from measured ones on average, and anion vacancies' 0.6 eV; formation energies were 0.5 eV off for Schottky and Frenkel pairs, nearly all in halides, and a like calculation of neutral oxygen vacancies was 0.8 eV off. All those tests but the oxygen vacancies' had VASP's energies for the supercells, and not our DFT code's. For those energies the cells weren't relaxed again in our DFT code, which would usually change the energies only slightly. A capture's relaxation and emission peak are more sensitive to that."}, "notes": ["Charges from +6 to 0 were calculated, in a supercell of 136 atoms whose images lie 12.0 Å apart. There, at one mean-value k-point, away from Γ, VASP relaxed 23 defect structures with PBEsol, and then, with r²SCAN, the best at each charge that the defect held. A relaxation stops, often at its first step in the second functional, once it is predicted to gain under 4 meV more in the first or 8 meV in the second, and that gain is counted. One that runs out of steps may have up to 50 meV left. The size correction (after Kumagai and Oba) uses a static permittivity of 18 to 37 by axis.", "The remaining notes are on the crystal's structure and ground state.", "With spin–orbit coupling a gap in r²SCAN is usually too narrow, so it needn't be nearer the real one than the gap without."], "caution": "Some of these results are doubtful; see the notes after them.", "values": {"host_band_gap_eV": 3.68, "stable_charges": null, "transition_levels": [{"charges": "+6/+5", "above_valence_band_eV": 1.47, "below_conduction_band_eV": 2.21}, {"charges": "+5/+3", "above_valence_band_eV": 2.32, "below_conduction_band_eV": 1.37}, {"charges": "+3/+2", "above_valence_band_eV": null, "below_conduction_band_eV": null}, {"charges": "+2/+1", "above_valence_band_eV": null, "below_conduction_band_eV": null}, {"charges": "+1/0", "above_valence_band_eV": 3.02, "below_conduction_band_eV": 0.66}], "formation_energy_with_fermi_level_at_valence_band_top_eV": {"+6": -9.42, "+5": -7.95, "+4": -5.63, "+3": null, "+2": -0.76, "+1": 2.19, "0": 5.21}, "formation_energy_with_fermi_level_in_mid_gap_eV": 1.26, "growth_for_these_energies": {"favours_the_defect": "most", "chemical_potentials_from_elements_at_0_K_eV": {"Mo": -3.55}, "in_equilibrium_with": ["solid Bi₂Mo₂O₉ from the Materials Project", "solid Mo₄O₁₁ from OQMD"]}, "opposite_growth": {"chemical_potentials_from_elements_at_0_K_eV": {"Mo": -5.02}, "in_equilibrium_with": ["O₂ gas at 1000 K and 1 bar", "solid Bi₂Mo₂O₉ from the Materials Project"], "adds_to_formation_energy_eV": 1.47}, "unpaired_electrons": {"+6": 0, "+5": 1, "+3": null, "+2": 2, "+1": 1, "0": null}, "capture_of_a_carrier": {"charge_before": 6, "captures": "electron", "zero_phonon_line_eV": 2.22, "relaxation_energy_eV": 0.92, "mean_phonon_energy_meV": 33, "huang_rhys_factor": 27.7, "classical_barrier_to_nonradiative_capture_eV": 0.46, "emission_peak_if_radiative_eV": 1.3, "emission_width_at_300_K_eV": 0.55}}, "structure": {"cell": {"a": 7.709, "b": 11.463, "c": 11.951, "beta": 114.61}, "sites": [["Bi", "4e", 0.09, 0.1294, 0.4181], ["Bi", "4e", 0.2634, 0.6329, 0.7562], ["Mo", "4e", 0.0435, 0.6139, 0.4191], ["Mo", "4e", 0.2601, 0.1321, 0.8006], ["Mo", "4e", 0.4241, 0.6501, 0.1073], ["O", "4e", 0.0444, 0.2087, 0.8007], ["O", "4e", 0.0606, 0.0542, 0.2394], ["O", "4e", 0.1276, 0.2108, 0.0783], ["O", "4e", 0.1345, 0.5493, 0.5777], ["O", "4e", 0.1564, 0.0584, 0.6603], ["O", "4e", 0.2219, 0.6962, 0.1489], ["O", "4e", 0.2319, 0.7043, 0.4328], ["O", "4e", 0.2962, 0.5606, 0.9791], ["O", "4e", 0.3035, 0.0289, 0.9111], ["O", "4e", 0.3754, 0.2069, 0.4284], ["O", "4e", 0.4568, 0.0503, 0.2799], ["O", "4e", 0.4881, 0.185, 0.7973]], "relaxed_in": "r²SCAN", "starting_structure": "a calculated one from the Materials Project"}, "ground_state": {"method": "r²SCAN", "program": "our DFT code", "energy_above_hull_meV_per_atom": 0, "magnetic_order": "none"}, "notes_on_the_results": {"notes": ["Aligned by the mean electrostatic potential, HSE06's valence-band top lies 0.47 eV below r²SCAN's, and its conduction-band bottom 0.30 eV above r²SCAN's, whose gap is 2.91 eV with the supercell's settings. These values leave out spin–orbit coupling, which narrows the ground state's gap by 0.17 eV. Unless it is said below, a deep level stays put while those edges move, so its depth changes by that edge's shift.", "The formation energies and levels are from single points in our DFT code with r²SCAN, at the same k-point, on the structures that VASP relaxed: the perfect cell's and the defect's at charges of +6, +5, +4, +3, +2, +1 and 0. The elements' energies are our DFT code's too, as the chemical potentials are. The structures, the spins, the orbitals that decide which states count and the relaxation that follows a capture are VASP's. So are r²SCAN's own gap and band edges above, and the energy by which the perfect crystal traps a carrier, which therefore compares only roughly with the energies here.", "The level (+5/+3) takes more than one electron at once, but there the charge +4 lies 0.00 eV higher, so near that a negative U isn't shown.", "At a charge of +3, with one unpaired electron and 71% of the atoms' spin on one Mo, it has 4 O at 1.69 to 2.03 Å, and one O atom has moved 1.3 Å towards it. At a charge of +5, with one unpaired electron and 71% of the atoms' spin on one Mo, it has 5 O at 1.72 to 2.08 Å, and 2 O atoms have moved 1.5 to 1.6 Å towards it. At a charge of +2, with two unpaired electrons and 73% of the atoms' spin on one Mo, it has 6 O at 2.05 to 2.20 Å, and 2 O atoms have moved 1.0 to 1.2 Å towards it. At a charge of +6, it has 6 O at 1.76 to 2.14 Å, and 2 O atoms have moved 1.6 to 1.7 Å towards it. At a charge of +1, with one unpaired electron and 60% of the atoms' spin on one Mo, it has 5 O at 1.95 to 2.08 Å, and one O atom has moved 0.9 Å towards it.", "From its element at 0 K, whatever else that would form, it costs 3.55 eV less.", "Where a closed shell's last filled and first empty orbitals lay close in energy and were at least partly localised, our DFT code relaxed it in r²SCAN both without spin and as a triplet. For the charge of +4, where they lay 0.81 eV apart, the triplet was then relaxed in VASP too, and there it lies 0.03 eV lower than the closed shell, and so takes its place. So the spin at +4 is unsure in r²SCAN. For the charge of 0, where they lay 0.50 eV apart, the triplet was then relaxed in VASP too, and there it lies 0.23 eV lower than the closed shell, and so takes its place. The same test on that triplet gave a quintet, which lies 0.08 eV higher than the triplet. So the spin at 0 is unsure in r²SCAN. No state with opposed spins and no net moment was sought.", "At a charge of +6 the defect can capture an electron from the conduction-band bottom, which frees 2.22 eV. The atoms then move, by 7.1 amu^½ Å in mass-weighted distance, and give 0.92 eV to phonons, so the emission peaks at 1.30 eV. Of that relaxation, 0.07 eV is the correction for the cell's size, mostly for the ions' polarisation beyond it. The motion and its forces are only those within the cell. By the forces that set off that motion, the phonons' mean energy is 33 meV, and so the Huang–Rhys factor is 28. That makes the band 0.41 eV wide at half its height in the cold, and 0.55 eV at 300 K. The two states' parabolas cross 0.46 eV up, which is the classical barrier to capture without light. Any error in HSE06's gap passes into these energies. Stiff modes rule the phonons' mean energy, so the Huang–Rhys factor is a lower bound. The electron is taken from its band's edge, though by this method it first traps itself in this crystal, by 0.56 eV, which would lower the zero-phonon line by as much. In our tests in GaN, this method's emission peaks were 0.15 to 0.9 eV too low.", "Where Mo has a partly filled d or f shell, its levels are less sure, since r²SCAN misplaces such a shell. No run was made at a negative charge, since the search stops where PBEsol shows no level of the defect's own for more electrons, so such a state isn't ruled out. At a charge of +6 the correction for the cell's size is 2.6 eV. It takes the charge as a point, and hasn't been tested here at so high a charge, so what rests on that state is less sure than usual.", "O₂ is taken as no richer than at 1000 K and 1 bar, and all else is at 0 K. With the Fermi level near enough to the valence-band top its energy is below zero, so it would form until it had pushed the Fermi level back.", "The size correction reaches 2.6 eV, so the energy at a charge of +6 and +5 is less sure. The charge +1 is stable by only 0.04 eV, which is within this method's error, so it may not be stable at all. Its structure at a charge of 0 isn't described here, and may differ by bonds that are broken or made. Each charge's spin was chosen in PBEsol, unless a triplet was run as above, and at a k-point that splits degenerate levels, so a higher one may be the true one. Only its likeliest places were calculated, so a lower one may have been missed. Only the nearest neighbours are listed, so longer bonds may be left out. In such a compound of Bi and Mo, HSE06's gap may be too wide as well as too narrow, and the levels' depths err with it. The edges' error also passes into the formation energies of charged states, and of those with a shallow or localised carrier.", "Another form of this crystal is 1 meV per atom lower, so this one may be unstable to a distortion that this supercell can't hold.", "At some charges this defect may be lower with a carrier that traps itself beside it, since such a trap wasn't sought at every charge. So the values that this is likeliest to change aren't given, and the others are for the structures that were found.", "The remaining notes are on the crystal's structure and ground state.", "The ground state's band edges weren't searched for again with spin–orbit coupling, so its gap with that may be too wide.", "Without spin–orbit coupling, a wide gap in r²SCAN of an oxide of Bi is typically within about 10% of the measured edge of absorption."]}, "run_times": {"this_property": ["Our DFT code, r²SCAN single point (68 atoms, 12 k-points): 19 s on 16 vCPUs (AMD EPYC).", "Our DFT code, r²SCAN single point, 8 runs (1 k-point): from 36 s (136 atoms) to 13 min (137 atoms, spin-polarised, charged cell) on 4 vCPUs (Intel Xeon), summing to 53 min.", "Our DFT code, HSE06 single point with band energies (68 atoms, 6 k-points, bands at 3 k-points): 7.0 min on 32 vCPUs (AMD EPYC).", "Our DFT code, r²SCAN single point with band energies (68 atoms, 24 k-points, bands at 4 k-points): 31 s on 16 vCPUs (AMD EPYC).", "Our DFT code, r²SCAN DFPT Γ-point phonons, permittivity and Born charges with their ground state (68 atoms, 20 k-points, further k-points of its own for the field's response): 13 min on 16 vCPUs (AMD EPYC).", "pydefect, finite-size charge corrections, 31 runs: 2 to 4 s each on 4 vCPUs, summing to 97 s.", "Our DFT code, r²SCAN relaxation of a supercell's atoms, to compare its spins, 4 runs (137 atoms, 1 k-point): from 7.4 min (5 steps) to 36 min (spin-polarised, 10 steps) on 4 vCPUs (Intel Xeon), summing to 68 min.", "Our DFT code, r²SCAN relaxation of a supercell's atoms, to compare its spins, 2 runs (137 atoms, 1 k-point, spin-polarised): 4.5 min (7 steps) and 20 min (12 steps) on 16 vCPUs (Intel Xeon).", "Its runs, timed or not, include those on the perfect crystal, and any on an element, but not those behind its hull of competing phases."]}}